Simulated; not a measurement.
{"formula": "BaSr4U3O14", "space_group": "Cmce", "property": "effective masses", "method": {"name": "r²SCAN without spin–orbit coupling or phonons, as the bare bands' conductivity masses, averaged over each edge's carriers at 300 K", "program": "The DFT code and BoltzTraP2 26.3.1"}, "notes": ["A carrier's mass is the harmonic mean over directions.", "The distance to the next band is the least at one k-point, among the states within 0.1 eV of the edge.", "A density-of-states mass gives the effective density of states at 300 K, and can lie under the conductivity mass where a band isn't parabolic.", "Values are capped at 50 mₑ. A heavier mass is only rough, and the interpolation's noise can make it far too light.", "In reality an actinide's 5f bands are much changed by spin–orbit coupling and by correlation, which are left out, so the figures for any edge that is made of them are only a rough guide.", "The remaining notes are on the crystal's structure and ground state.", "Where empty 5f levels set the gap, that in r²SCAN can be far narrower than a hybrid functional's, and we haven't tested it against measurement.", "With spin–orbit coupling a gap in r²SCAN is usually too narrow, so it needn't be nearer the real one than the gap without."], "caution": "Some of these results are doubtful; see the notes after them.", "values": {"electron_mass_mₑ": "over 50", "electron_masses_by_direction_mₑ": {"along a": "over 50", "along b": "over 50", "along c": "over 50"}, "electron_density_of_states_mass_mₑ": 25, "effective_density_of_conduction_states_at_300_K_per_cm3": 3.1e+21, "conduction_bottom_at": "Γ", "distance_to_the_next_conduction_band_eV": 0.0, "hole_mass_mₑ": 3.9, "hole_masses_by_direction_mₑ": {"along b": 2.4, "along a": 4.7, "along c": 7.0}, "hole_density_of_states_mass_mₑ": 3.8, "effective_density_of_valence_states_at_300_K_per_cm3": 1.8e+20, "valence_top_at": "Γ", "distance_to_the_next_valence_band_eV": 0.0}, "structure": {"cell": {"a": 11.394, "b": 11.399, "c": 11.001}, "sites": [["Ba", "4a", 0, 0, 0], ["Sr", "8e", 0.25, 0.0212, 0.25], ["Sr", "8f", 0, 0.2487, 0.2755], ["U", "4b", 0.5, 0, 0], ["U", "8c", 0.25, 0.25, 0], ["O", "8f", 0, 0.0651, 0.6632], ["O", "16g", 0.1267, 0.12, 0.4254], ["O", "16g", 0.1407, 0.1736, 0.1241], ["O", "16g", 0.1701, 0.1373, 0.8826]], "relaxed_in": "r²SCAN", "starting_structure": "a calculated one from the Materials Project"}, "ground_state": {"method": "r²SCAN", "program": "dft", "energy_above_hull_meV_per_atom": 0, "magnetic_order": "none"}, "notes_on_the_results": {"notes": ["Electrons, whose edge lies at Γ: 170 mₑ along a, 180 along b and 1700 along c, with a harmonic mean of 250. Their density-of-states mass, with all bands and valleys, is 24.8 mₑ. At the edge's own wavevector, the next band lies 0.01 eV higher. Among the states within 0.1 eV of the edge, that vertical distance falls to zero.", "The remaining notes are on the crystal's structure and ground state.", "The ground state's band edges weren't searched for again with spin–orbit coupling, so its gap with that may be too wide."], "on_the_method": {"known_error": "We have no test on bands as narrow as its electrons' and holes', whose masses depend strongly on the functional, and whose real carriers often hop as small polarons."}}, "run_times": {"this_property": ["r²SCAN single point with band energies, 5 runs (44 atoms, 16 k-points): from 18 s (bands at 18 k-points) to 2.5 min (bands at 320 k-points) on 16 vCPUs (AMD EPYC), summing to 6.7 min.", "BoltzTraP2, band interpolation and Boltzmann transport (44 atoms, 20 bands, 200 irreducible k-points): 5 s on 4 vCPUs (AMD EPYC).", "Together these used 1.8 vCPU-hours."]}}